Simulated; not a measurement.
{"formula": "C18H22CuN4O8S2", "space_group": "P-1", "property": "effective masses", "method": {"name": "r²SCAN+rVV10 without spin–orbit coupling or phonons, as the bare bands' conductivity masses, averaged over each edge's carriers at 300 K", "program": "The DFT code and BoltzTraP2 26.3.1"}, "notes": ["A carrier's mass is the harmonic mean over directions.", "The distance to the next band is the least at one k-point, among the states within 0.1 eV of the edge.", "A density-of-states mass is that of one band with both spins which would hold as many carriers.", "The moments are held in their order, which a real crystal may have lost at 300 K. Another order, even of nearly the same energy, can halve or double a heavy mass.", "Values are capped at 50 mₑ. A heavier mass is only rough, and the interpolation's noise can make it far too light.", "Coordinates of k are in the reciprocal axes of the conventional cell.", "The remaining notes are on the crystal's structure and ground state.", "Without a U, the gap in r²SCAN+rVV10 of a compound with moments on an open d shell can be several times too narrow.", "r²SCAN+rVV10 can choose the wrong magnetic order, or give one to a crystal that really has none."], "caution": "Some of these results are doubtful; see the notes after them.", "values": {"electron_mass_mₑ": 3.2, "electron_masses_by_direction_mₑ": {"at 21° from [110]": 1.8, "at 2° from [1−10]": 2.7, "normal to the ab plane": "over 50"}, "electron_density_of_states_mass_mₑ": 3.9, "effective_density_of_conduction_states_at_300_K_per_cm3": 1.9e+20, "conduction_bottom_at": "zone-boundary point k = (0.5, 0, 0.5)", "distance_to_the_next_conduction_band_of_its_spin_eV": 0.56, "distance_to_the_conduction_bottom_of_the_other_spin_eV": 0.0, "hole_mass_mₑ": 8.1, "hole_masses_by_direction_mₑ": {"along [1−10]": 2.8, "at 18° from [110]": "over 50", "normal to the ab plane": "over 50"}, "hole_density_of_states_mass_mₑ": 7.2, "effective_density_of_valence_states_at_300_K_per_cm3": 4.9e+20, "valence_top_at": "zone-boundary point k = (0, 0, 0.5)", "distance_to_the_next_valence_band_of_its_spin_eV": 1.27, "distance_to_the_valence_top_of_the_other_spin_eV": 1.09}, "structure": {"cell": {"a": 5.924, "b": 8.17, "c": 10.796, "alpha": 78.43, "beta": 79.16, "gamma": 73.63}, "sites": [["N", "2i", 0.0784, 0.0991, 0.1359], ["N", "2i", 0.2399, 0.772, 0.0343], ["H", "2i", -0.0032, 0.0422, 0.2188], ["H", "2i", 0.0374, 0.6541, 0.8018], ["H", "2i", 0.0392, 0.8693, 0.6013], ["H", "2i", 0.088, 0.344, 0.0361], ["H", "2i", 0.1676, 0.7049, 0.1151], ["H", "2i", 0.2563, 0.0681, 0.1403], ["H", "2i", 0.3503, 0.5443, 0.9458], ["H", "2i", 0.3937, 0.7922, 0.0501], ["H", "2i", 0.3862, 0.7385, 0.8458], ["H", "2i", 0.3807, 0.9555, 0.4595], ["H", "2i", 0.5036, 0.5123, 0.2748], ["Cu", "1a", 0, 0, 0], ["C", "2i", 0.0263, 0.713, 0.8854], ["C", "2i", 0.0748, 0.6477, 0.5155], ["C", "2i", 0.1424, 0.3908, 0.4056], ["C", "2i", 0.1423, 0.7921, 0.5298], ["C", "2i", 0.2071, 0.546, 0.4233], ["C", "2i", 0.2697, 0.683, 0.9238], ["C", "2i", 0.3324, 0.8407, 0.4503], ["C", "2i", 0.4006, 0.5929, 0.3446], ["C", "2i", 0.4591, 0.7412, 0.3567], ["O", "2i", 0.13, 0.3542, 0.7777], ["O", "2i", 0.2176, 0.0911, 0.6817], ["O", "2i", 0.266, 0.2963, 0.3304], ["O", "2i", 0.4043, 0.0928, 0.8645], ["S", "2i", 0.3026, 0.1942, 0.7494]], "relaxed_in": "r²SCAN+rVV10", "starting_structure": "a measured one from the Crystallography Open Database"}, "ground_state": {"method": "r²SCAN+rVV10", "program": "dft", "energy_above_hull_meV_per_atom": 191, "magnetic_order": "ferromagnetic", "kind_of_order_is_decided_in_this_method": false}, "notes_on_the_results": {"notes": ["Electrons, whose edge lies at the zone-boundary point k = (0.5, 0, 0.5): 1.75 mₑ at 21° from [110], 2.73 at 2° from [1−10] and 660 normal to the ab plane, with a harmonic mean of 3.20. Their density-of-states mass, that of one band with both spins which would hold as many carriers as all their valleys do, is 3.85 mₑ. At the edge's own wavevector, the next band of its spin lies 0.98 eV higher. Among the states within 0.1 eV of the edge, that vertical distance falls to about 0.56 eV. The other spin's edge lies at about the same level.", "Holes, whose edge lies at the zone-boundary point k = (0, 0, 0.5): 2.76 mₑ along [1−10], 170 at 18° from [110] and 3100 normal to the ab plane, with a harmonic mean of 8.14. Their density-of-states mass, that of one band with both spins which would hold as many carriers as all their valleys do, is 7.24 mₑ. At the edge's own wavevector, the next band of its spin lies 1.44 eV lower. Among the states within 0.1 eV of the edge, that vertical distance falls to about 1.27 eV. The other spin's edge lies about 1.09 eV lower.", "The gap of these bands, 1.01 eV, is well under HSE06's, 2.50, but HSE06 can overstate the gaps of such compounds, so either may be the nearer.", "The remaining notes are on the crystal's structure and ground state.", "Its volume ends 6% smaller than in the measured structure from which it began. The calculation leaves out thermal and zero-point expansion.", "The magnetic order is undecided, since the lowest states are too close to rank with confidence.", "The gap depends on the order: in r²SCAN+rVV10 and on the same k-points, another state, with opposed spins and no net moment, has a gap that is 0.06 eV wider."], "on_the_method": {"known_error": "We have no test on magnets or on crystals of molecules or on bands as narrow as its electrons' and holes', whose masses depend strongly on the functional, and whose real carriers often hop as small polarons."}}, "run_times": {"this_property": ["r²SCAN+rVV10 single point with band energies, 5 runs (55 atoms, 96 k-points, spin-polarised): from 66 s (bands at 61 k-points) to 2.9 min (bands at 320 k-points) on 16 vCPUs (Intel Xeon), summing to 10 min.", "BoltzTraP2, band interpolation and Boltzmann transport (55 atoms, 3 bands, 380 irreducible k-points): 4 s on 4 vCPUs (AMD EPYC).", "Together these used 2.8 vCPU-hours."]}}